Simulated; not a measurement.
{"formula": "BaSr2Au", "space_group": "R-3m", "property": "magnetic ground state among collinear orders", "method": {"name": "r²SCAN", "program": "dft", "known_error": "On metals with no moment on V to Ni or in an f shell in our tests, it told rightly whether a magnet has a net moment or is an antiferromagnet in 4 of 7, gave moments to 7 of 18 that have no magnetic order, and made weak magnets' moments several times too large. Its competing phases and elements may have used any of our builds. Put on one zero, their energies agreed within 0.13 meV per atom in nine of ten, but about one magnetic run in fifty ended in another state."}, "notes": ["The moments are spins alone, and a site's is that within a sphere whose radius is about 0.4 of its atom's shortest bond.", "The values with spin–orbit coupling rest on a further run, with no atom moved and the spins started along c. All the others leave it out.", "r²SCAN can give a metal moments that are too large, or that the real one lacks, and can choose the wrong order."], "caution": "Some of these results are doubtful; see the notes after them.", "values": {"magnetic_order": "antiferromagnetic", "kind_of_order_is_decided_in_this_method": true, "net_moment_μB_per_formula_unit": 0.0, "site_moments_μB": {"Ba": [0.08, -0.08]}, "with_spin_orbit": {"sizes_of_spin_moments_μB": {"Ba": 0.16}}, "without_it_on_the_same_k_points": {"sizes_of_spin_moments_μB": {"Ba": 0.17}}}, "structure": {"cell": {"a": 4.522, "c": 33.134}, "sites": [["Ba", "3a", 0, 0, 0], ["Sr", "6c", 0, 0, 0.2185], ["Au", "3b", 0, 0, 0.5]], "relaxed_in": "r²SCAN", "starting_structure": "a calculated one from the Alexandria database"}, "ground_state": {"method": "r²SCAN", "program": "dft", "energy_above_hull_meV_per_atom": 42}, "notes_on_the_results": {"notes": ["By their coarse meshes of k-points, the list's energies can be several meV off.", "Another structure of this formula, one from Alexandria in space group Cmcm, lies 9 meV per atom below the crystal.", "Spins are parallel out to 9.04 Å, and opposed in all of the Ba–Ba pairs at 11.35 Å and in none at 11.96 Å. The spins form alternating (001) layers, 11.0 Å apart.", "This is the lowest state found from five collinear starts. The list's distances and energies, per Ba, are from rougher runs with fewer k-points, on the structure relaxed from parallel spins. With the two compared states relaxed and with the full k-points, this state lies 26 meV per Ba below parallel spins."]}}